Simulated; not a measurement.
{"property": "migration barrier of a dopant or an impurity", "host": "LaAlO3", "host_structure": "rhombohedral", "guest": "Ga", "defect": "interstitial Ga", "charge": 3, "unpaired_electrons": 0, "choice_of_charge": "A rough first look in r²SCAN tried the charges +3 and +1. This one was taken as the lowest of those over part of the gap. It needn't be the stable one at a given Fermi level.", "definition": "The highest point of the lowest path that was found on which the guest can travel without end in at least one direction, counted from the defect's lowest form (a form is a relaxed local minimum), at a fixed charge and spin. As for diffusion in equilibrium, the path needn't pass through that form, though a guest that starts there has to get out of it first. The guest may take a host atom's site while that atom stays beside it (within 3.3 Å for the lowest form, unless the path has a lower one, and about 4.7 Å on the way, or 0.3 Å more in the larger cell). It leaves out the energy to form the defect, and any trapping at others.", "method": "Plane-wave PAW DFT in our DFT code, on the host's r²SCAN lattice, with the supercell fixed and all atoms free. Forms were relaxed from many starts and joined by climbing-image elastic bands, in r²SCAN at 420 eV, in 80 sites with one mean-value k-point. The search then went on from its low forms and hops in 270 sites with the Γ point. In all it took 103 relaxations and 93 bands in r²SCAN. r²SCAN's barrier is from single points on the deciding structures, at 520 eV with one mean-value k-point. HSE06's adds to each of those the change from r²SCAN to HSE06 in the 80-site cell, where both relaxed the forms and the bands. HSE06 had no search of its own. The barrier has no spin polarisation. Single points at 420 eV, with the searches' k-points, then tested the lowest form and the highest saddle against r²SCAN's triplet and, if that lay under 2.5 eV above, against a start with opposite spins. Warnings about magnetism can come from those. A charged cell has a uniform background, and no correction, which would nearly cancel in a barrier. There is no zero-point, thermal, spin–orbit or added dispersion term.", "known_errors": "Against measured barriers of interstitials, r²SCAN missed 13 in covalent semiconductors, mostly silicon, by 0.11 eV on average (at worst 0.75 too low); 5 of H, Li and He in TiO₂, SnO₂ and In₂O₃ by 0.42 eV on average (at worst 1.15 too low); and 10 loosely measured ones, most in nitrides, by 0.43 eV on average (at worst 1.15 too low). HSE06 did about as well. None was of a halogen or in HfO₂, ZrO₂ or Al₂O₃, and a measured barrier can include trapping or be along a harder direction. The search can miss a lower form or path. A second one, with other random starts and twice the effort, moved 3 of 97 barriers by over 0.1 eV. VASP, on the same structures, came within 0.02 eV of 18 r²SCAN barriers of closed-shell defects in hosts with a gap, on average, and 0.11 at worst.", "migration_barrier_eV": {"r2SCAN": 0.52, "HSE06": 0.28}, "r2SCAN_barrier_is_for_travel": "along [1 2 -1]", "directions": {"about": "These are r²SCAN's as relaxed, and those by extent count from form A. Directions and planes are in the conventional cell, and stand for their equivalents, which together may span more dimensions than one path does. All but the lowest had a lighter search, and so are upper bounds.", "r2SCAN_barriers_by_extent_of_travel_eV": {"along [1 2 -1]": 0.49, "in all three dimensions": 0.61}}, "path": {"about": "Structures and energies here are r²SCAN's as relaxed, before the final single points, and energies count from form A. A letter stands for all of a form's copies by symmetry, and a hop may be taken either way. Up to five of the lowest forms are listed, with those on the path. Other atoms than those named may lie well off their sites.", "forms": {"A": {"r2SCAN_energy_eV": 0.0, "is": "Ga between the sites. Nearest to the guest are 4 O at 1.83 to 1.85 Å."}, "B": {"r2SCAN_energy_eV": 0.31, "is": "Ga on a site of Al, with a displaced Al atom 2.4 Å from it. Nearest to the guest are 6 O at 1.83 to 2.26 Å."}, "C": {"r2SCAN_energy_eV": 0.39, "is": "Ga on a site of Al, with a displaced Al atom 2.8 Å from it. Nearest to the guest are 6 O at 1.89 to 2.01 Å."}, "D": {"r2SCAN_energy_eV": 0.4, "is": "Ga on a site of Al, with a displaced Al atom 2.8 Å from it. Nearest to the guest are 6 O at 1.89 to 2.00 Å."}, "E": {"r2SCAN_energy_eV": 0.42, "is": "Ga between the sites. Nearest to the guest are 5 O at 1.74 to 1.96 Å."}}, "hops": [{"hop": 1, "between": ["A", "E"], "largest_moves": "Ga by 1.4 Å", "r2SCAN_energies_along_it_eV": [0.0, 0.21, 0.44, 0.46, 0.49, 0.42], "is_the_highest": true}], "a_sequence_of_hops_that_repeats": [1, 1], "at_the_highest_saddle": "Nearest to the guest are 4 O at 1.74 to 1.94 Å."}, "r2SCAN_as_relaxed_by_sites_in_the_supercell_eV": {"80": 0.66, "270": 0.49, "80, for the larger cell's form and saddle": 0.68}, "structures": {"about": "The cells are the host's r²SCAN ones. The atoms are those within 4.5 Å of the guest, in Å from it, as r²SCAN relaxed them. The saddle needn't lie beside the lowest form.", "space_group": "R-3c (167)", "conventional_cell_ang": [[5.368, 0.0, 0.0], [-2.684, 4.649, 0.0], [0.0, 0.0, 13.11]], "supercell_ang": [[-8.052, -4.649, 13.11], [-8.052, 4.649, -13.11], [0.0, -9.297, -13.11]], "lowest_form": ["Ga 0.00 0.00 0.00", "O 0.11 1.43 1.14", "O -0.11 -1.43 -1.14", "O -1.39 -0.70 0.99", "O 1.39 0.70 -0.99", "La -1.80 1.07 -1.46", "La 1.80 -1.07 1.46", "Al -1.38 0.80 2.25", "Al 1.38 -0.80 -2.25", "Al 1.38 2.40 0.00", "Al -1.38 -2.40 0.00", "O -0.13 2.94 -1.10", "O 0.13 -2.94 1.10", "O -2.59 1.70 1.04", "O 2.59 -1.70 -1.04", "O 0.06 0.18 -3.28", "O -0.06 -0.18 3.28", "O -2.79 -1.66 -1.09", "O 2.79 1.66 1.09", "O -1.21 2.28 3.31", "O 1.21 -2.28 -3.31", "O 1.23 3.89 1.05", "O -1.23 -3.89 -1.05", "O -2.77 0.05 3.18", "O 2.77 -0.06 -3.18", "O 2.57 3.15 -1.17", "O -2.57 -3.15 1.17", "O 2.67 0.06 3.29", "O -2.67 -0.06 -3.29", "O -4.05 0.76 -1.08", "O 4.05 -0.77 1.08", "La 1.34 2.35 -3.32", "La -1.34 -2.35 3.32", "La -1.36 3.91 1.09", "La 1.36 -3.91 -1.09", "La 1.37 2.33 3.32", "La -1.37 -2.33 -3.32", "La -4.08 -0.77 1.09", "La 4.08 0.77 -1.09", "O -1.51 2.40 -3.38", "O 1.51 -2.40 3.38", "O -2.84 3.19 -1.21", "O 2.84 -3.19 1.21"], "highest_saddle": ["Ga 0.00 0.00 0.00", "O -1.67 0.06 -0.50", "O 0.09 0.54 1.77", "O 0.28 -1.83 -0.17", "O 0.29 1.89 -0.36", "O 0.26 -0.48 -2.32", "Al -1.27 1.86 0.85", "La 2.38 0.14 -0.56", "Al -1.20 -1.57 -1.57", "La -1.20 -1.66 2.04", "O 1.91 -1.50 1.89", "La -1.11 1.65 -2.60", "O -2.52 1.10 1.89", "Al 1.67 0.02 2.91", "O -2.36 -2.49 -0.45", "Al 1.67 -2.97 0.77", "O 2.95 0.95 1.77", "O -2.34 2.70 -0.29", "O 1.93 1.63 -2.55", "O -2.45 -0.96 -2.73", "O -0.77 3.21 1.86", "O 3.08 -2.27 -0.39", "Al 1.71 3.17 -1.50", "La -3.96 0.08 -0.34", "O 3.11 2.49 -0.36", "Al 1.65 0.10 -3.64", "O -0.76 -3.05 -2.51", "La 1.71 3.19 1.85", "O 3.05 -0.82 -2.60", "O 0.37 -0.86 4.00", "O 0.25 -3.67 1.85", "O -3.59 -1.45 1.80", "La 1.69 -3.04 -2.58", "O 1.43 1.63 3.91"]}, "warnings_in_any_run_including_those_set_aside": {"cutoff_below_recommended": "The cutoff of 420 eV is below the recommended 500 eV.", "neb_end_point": "The first end point is at least 0.437 eV higher than another geometry on the same side of the energy maximum, so the barrier from this end point is underestimated."}, "run_times": ["a first look at one charge, with several r²SCAN relaxations side by side, in our DFT code (81 atoms): 111 s on 16 vCPUs (AMD EPYC).", "a stretch of the search, which is many r²SCAN relaxations and elastic bands, in our DFT code, 3 runs (81 to 271 atoms): 3,729 to 7,143 s each on 16 vCPUs (AMD EPYC).", "r²SCAN single point, in our DFT code, 2 runs (81 atoms): 12 to 15 s each on 16 vCPUs (AMD EPYC).", "r²SCAN single point, at the higher cutoff and on the finer mesh, in our DFT code, 4 runs (271 atoms): 79 to 86 s each on 16 vCPUs (AMD EPYC).", "relaxations in r²SCAN and then in HSE06, in our DFT code (81 atoms): 54 s on 16 vCPUs (AMD EPYC).", "elastic bands in r²SCAN and then in HSE06, with their ends' relaxations, in our DFT code, 3 runs (81 atoms): 329 to 454 s each on 16 vCPUs (AMD EPYC).", "HSE06 single point, in our DFT code (81 atoms): 49 s on 16 vCPUs (AMD EPYC).", "r²SCAN single points that test a closed shell against spin-polarised states, in our DFT code, 3 runs (81 to 271 atoms): 42 to 200 s each on 16 vCPUs (AMD EPYC)."]}